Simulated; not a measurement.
{"formula": "ZrNiRhAl", "space_group": "F-43m", "property": "magnetic ground state among collinear orders", "method": {"name": "r²SCAN", "program": "dft", "known_error": "On metals of V to Ni other than oxides and halides in our tests, it told rightly whether a magnet has a net moment or is an antiferromagnet in 82 of 96, made strong magnets' net moments 14% too large on average, and gave moments to 13 of 22 that have no magnetic order. Its competing phases and elements may have used any of our builds. Put on one zero, their energies agreed within 0.13 meV per atom in nine of ten, but about one magnetic run in fifty ended in another state."}, "notes": ["The moments are spins alone, and a site's is that within a sphere whose radius is about 0.4 of its atom's shortest bond.", "Plain r²SCAN's moments in the antiferromagnetic metals that we tested were about right where the measured ones are large, but 1 to 2 μB too high where those are about 2 μB or less. Plain r²SCAN also gives moments, small or large, to many metals that have no magnetic order."], "caution": "Some of these results are doubtful; see the notes after them.", "values": {"magnetic_order": "antiferromagnetic", "kind_of_order_is_decided_in_this_method": true, "net_moment_μB_per_formula_unit": 0.0, "site_moments_μB": {"Ni": [0.59, -0.59], "Rh": [0.04, -0.04]}, "list_of_orders": [{"order": "the ground state's order (spins opposed in half of the Ni–Ni pairs at 4.39 Å)", "energy_meV_per_magnetic_atom": -32}, {"order": "no moments", "energy_meV_per_magnetic_atom": 0}]}, "structure": {"cell": {"a": 6.21}, "sites": [["Zr", "4a", 0, 0, 0], ["Ni", "4c", 0.25, 0.25, 0.25], ["Rh", "4d", 0.75, 0.75, 0.75], ["Al", "4b", 0.5, 0.5, 0.5]], "relaxed_in": "r²SCAN", "starting_structure": "a calculated one from the Open Quantum Materials Database"}, "ground_state": {"method": "r²SCAN", "program": "dft", "energy_above_hull_meV_per_atom": 57}, "notes_on_the_results": {"notes": ["By their coarse meshes of k-points, the list's energies can be several meV off.", "Spins are opposed in half of the Ni–Ni pairs at 4.39 Å and in all at 6.21 Å. The spins form alternating (111) layers, 3.6 Å apart. Only some starts reach its moments, and DFT often gives such a metal moments that the real one lacks, so this one's may not be real.", "This is the lowest state found from six collinear starts. The list's distances and energies, per Ni, are from rougher runs with fewer k-points, on the structure relaxed from parallel spins. With the full k-points, and relaxed only where that promised a gain, this state lies 33 meV per Ni below the state without moments. Relaxing this order promised next to no gain, so its structure is the one to which the parallel start relaxed."]}}